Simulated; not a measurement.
{"formula": "Ag2MgGeS4", "space_group": "I-4", "property": "refractive index and optical absorption", "method": {"name": "r²SCAN by independent particles, moved to HSE06's gap, without excitons, local fields, phonons or spin–orbit coupling", "program": "dft", "known_error": "In our tests on 54 crystals with direct gaps over 1.2 eV, it missed the refractive index measured below the gap by 3% on average, while Abbe numbers were about a quarter too high, and absorption near the edge was often only half the measured."}, "notes": ["The onsets share the error of HSE06's gap. In our tests on 80 compounds of Cu or Ag, HSE06 missed the measured gap by 0.35 eV on average, and was usually too narrow.", "The remaining notes are on the crystal's structure and ground state.", "r²SCAN puts Cu's and Ag's filled d levels too high, so such a compound's gap is typically 0.6 to 1.1 eV too narrow, and can close."], "structure": {"cell": {"a": 5.756, "c": 10.804}, "sites": [["Ag", "2a", 0, 0, 0], ["Ag", "2c", 0, 0.5, 0.25], ["Mg", "2b", 0, 0, 0.5], ["Ge", "2d", 0, 0.5, 0.75], ["S", "8g", 0.217, 0.269, 0.6314]], "relaxed_in": "r²SCAN", "starting_structure": "a calculated one, made by putting other elements into a structure from the Materials Project or the Crystallography Open Database and relaxing it with the learned potential PET-OMat"}, "values": {"refractive_index_at_long_wavelengths": 2.35, "electronic_permittivity": 5.51, "refractive_index_at_589_nm": 2.51, "refractive_index_at_589_nm_by_polarisation": {"across c": 2.52, "along c": 2.48}, "birefringence_at_long_wavelengths": 0.042, "birefringence_at_589_nm": 0.034, "abbe_number": null, "onset_of_direct_absorption_at_1_per_μm_eV": 2.54, "onset_above_band_gap_eV": 0.11, "onset_of_direct_absorption_at_10_per_μm_eV": 3.29, "direct_absorption_at_589_nm_per_μm": 0, "efficiency_of_an_ideal_solar_cell_0.5_μm_thick_by_direct_absorption_percent": 11.5}, "ground_state": {"method": "r²SCAN", "program": "dft", "energy_above_hull_meV_per_atom": 3, "magnetic_order": "none"}, "notes_on_the_results": {"notes": ["Every transition is moved up by 0.69 eV, which makes the least direct gap 2.43 eV, as in HSE06. That is also its band gap.", "The transition across r²SCAN's least direct gap, at Γ, is allowed: its Kane energy 2|p|²/m is 1.7 eV, as a mean over polarisations (0.00 across c and 5.0 along c).", "Some polarisation reaches 1 per μm at 2.45 eV, and at 2.65 eV all of them do, a spread of 0.20 eV. By axis, it is first reached at 2.65 eV across c and 2.45 eV along c.", "Up to 9 eV, the mean ε₂, smoothed, has peaks of 3.9 at 3.5 eV, 6.4 at 5.8 eV and 9.4 at 8.0 eV.", "The mean index rises by 0.1867 from 656 to 486 nm, for an Abbe number of 8.1, which doesn't count, since the crystal absorbs at or near those wavelengths.", "Sunlight (AM1.5G) offers 7.1 mA/cm² above the band gap of 2.43 eV, of which a film 500 nm thick on a mirror, with no reflection at its front, absorbs 5.9. With only the radiative loss of a perfect absorber with that gap, a film's efficiency would be 11.5%."]}, "run_times": {"this_property": ["HSE06 single point with band energies (8 atoms, 4×4×4 k-mesh, bands at 1 k-point): 28 s on 16 vCPUs (AMD EPYC).", "r²SCAN single point with independent-particle optics, 2 runs (8 atoms, 5×5×5 k-mesh): 8 s (1 k-point for the optics, 14 empty bands) and 3.8 min (34 empty bands) on 4 vCPUs.", "Together these used 23 vCPU-minutes."]}}